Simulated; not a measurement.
{"formula": "BaCdGa4O8", "space_group": "Imm2", "property": "relaxed structure and formation energy", "method": {"name": "r²SCAN", "program": "dft", "known_error": "On oxides and halides in our tests, it missed measured formation enthalpies by 0.07 eV per atom and volumes by 1% on average. Its competing phases and elements may have used any of our builds. Put on one zero, their energies agreed within 0.13 meV per atom in nine of ten, but about one magnetic run in fifty ended in another state."}, "notes": ["A learned potential took the relaxation's first steps, and DFT finished it. No distortion of lower symmetry was looked for, except any that an order of spins or orbitals brings, so the crystal may be unstable against one.", "The hull is built from a list of measured and predicted phases of these elements, in the same method. Most of those were relaxed by a learned potential and then loosely by DFT, which in a few left the potential's cell as it was.", "A label such as O1 counts that element's sites, in the structure's order.", "The formation energy is relative to bcc Ba, hcp Cd, α-Ga and O₂ molecules.", "Our list of phases has no other structure of this formula, so none was compared.", "The gap in r²SCAN is typically 20 to 30% too narrow, by our tests."], "values": {"formation_energy_eV_per_atom": -2.143, "energy_above_hull_meV_per_atom": 22, "cohesive_energy_eV_per_atom": 4.8, "band_gap_eV": 3.0, "gap_is_direct": false, "least_direct_gap_eV": 3.04, "density_g_per_cm3": 5.69, "volume_Å3_per_atom": 13.68, "magnetic_order": "none", "dimensions_of_bonding": 3, "is_polar": true, "nearest_neighbours_Å": {"Ga–O": 1.83, "Cd–O": 2.35, "Ba–O": 2.75}, "neighbours": {"Ba": "10 O at 2.75 to 3.21 Å", "Cd": "6 O (2 at 2.35 and 4 at 2.39 Å) [CdO₆ trigonal prism]", "Ga": "4 O (1 at 1.83, 1 at 1.84 and 2 at 1.85 Å) [GaO₄ tetrahedron, angles 101 to 114°]", "O1": "2 Ga at 1.83 Å (112° apart) and 2 Ba at 2.75 and 3.21 Å", "O2": "2 Ga at 1.84 Å (135° apart), 1 Cd at 2.35 Å and 1 Ba at 3.03 Å", "O3": "2 Ga at 1.85 Å (112° apart), 1 Cd at 2.39 Å and 1 Ba at 2.89 Å"}, "shortest_distances_of_other_pairs_Å": {"Ga–Ga": 3.04, "Cd–Ga": 3.34, "Ba–Ga": 3.51}, "lowest_mixture_of_other_formulas": [{"formula": "BaGa4O7", "space_group": "P6_3/m", "share_of_atoms": 0.857, "formation_energy_eV_per_atom": -2.316, "structure_is_by_analogy": true}, {"formula": "CdO", "space_group": "Fm-3m", "share_of_atoms": 0.143, "formation_energy_eV_per_atom": -1.257, "structure_is_from": "the Materials Project"}], "energy_above_that_mixture_meV_per_atom": 22}, "structure": {"cell": {"a": 8.156, "b": 9.144, "c": 5.135}, "sites": [["Ba", "2a", 0, 0, 0], ["Cd", "2b", 0, 0.5, 0.4211], ["Ga", "8e", 0.2092, 0.3338, 0.9465], ["O", "4c", 0.1852, 0, 0.5521], ["O", "4d", 0, 0.3279, 0.0824], ["O", "8e", 0.2027, 0.3353, 0.5868]], "relaxed_in": "r²SCAN", "before_relaxation": {"source": "a calculated one, made by putting other elements into a structure from the Materials Project or the Crystallography Open Database and relaxing it with the learned potential PET-OMat", "space_group": "Imm2", "cell": {"a": 8.3, "b": 9.272, "c": 5.221}, "sites": [["Ba", "2a", 0, 0, 0], ["Cd", "2b", 0, 0.5, 0.4237], ["Ga", "8e", 0.2089, 0.3343, 0.9512], ["O", "4c", 0.185, 0, 0.5565], ["O", "4d", 0, 0.3285, 0.0856], ["O", "8e", 0.2051, 0.3353, 0.5922]]}}, "notes_on_the_results": {"notes": ["Through its 10 O, Ba shares edges with 2 Ba, 2 Cd and 8 Ga, and corners with 2 Cd and 4 Ga. Through its 6 O, Cd shares edges with 2 Ba, and corners with 2 Ba and 12 Ga. Through its 4 O, Ga shares edges with 2 Ba, and corners with 1 Ba, 3 Cd and 4 Ga (Ga–O–Ga 112 to 135°).", "No moments survive from a start with parallel spins.", "The band gap is indirect, from a point near k = (0, 0.35, 0) to Γ. At their nearest, the two edges' k-points lie 0.24 Å⁻¹ apart. The least direct gap lies at Γ. Here k is in the reciprocal axes of the conventional cell."]}, "run_times": {"relaxation_and_ground_state": ["The learned potential PET-MAD, first guess at the structure, which DFT may not use (14 atoms): 12 s on 4 vCPUs (Intel Xeon).", "r²SCAN single point, 2 runs (14 atoms): 9 s (45 k-points, spin-polarised) and 76 s (256 k-points) on 4 vCPUs (AMD EPYC).", "r²SCAN relaxation (14 atoms, 45 k-points, 5 steps): 15 s on 4 vCPUs (Intel Xeon 6975P-C).", "r²SCAN single point with band energies, 2 runs (14 atoms, 45 k-points): 11 s (bands at 11 k-points) and 13 s (bands at 72 k-points) on 4 vCPUs.", "Together these used 9.1 vCPU-minutes."]}}